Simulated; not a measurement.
{"formula": "CsZn4SbO7", "space_group": "P6_3mc", "property": "Mössbauer parameters", "of": {"nucleus": "121Sb"}, "method": {"name": "r²SCAN", "program": "dft", "known_error": "In our tests its isomer shifts missed 16 measured ones by 0.5 mm/s on average, and its quadrupole couplings missed 83 measured ones of various elements, three of them Sb's, by 10% in the median."}, "notes": ["The parameters are for atoms at rest. Velocities are for the γ ray of 37.13 keV. The coupling is eQVzz, for the ground level's tabulated quadrupole moment Q of −543 mb (Stone, IAEA, INDC(NDS)-0833, 2021).", "The isomer shift is against InSb, from the density at the nucleus by a straight line that is fitted to the measured shifts of 16 sites. In our tests that line put InSb itself at +0.47 mm/s, and not at zero. How well it ranks similar crystals hasn't been tested.", "Spin–orbit coupling is left out, which can move the gradients at and beside Sb. In our tests it moved some heavy elements' by next to nothing, and Bi's in Bi₂Se₃ by over half.", "The remaining notes are on the crystal's structure and ground state.", "The gap of an oxide of Zn, Cd, In or tetravalent Sn in r²SCAN is often half the real one."], "structure": {"cell": {"a": 6.185, "c": 10.048}, "sites": [["Cs", "2b", "1/3", "2/3", 0], ["Zn", "2a", 0, 0, 0.0695], ["Zn", "6c", 0.1732, 0.8268, 0.3152], ["Sb", "2b", "1/3", "2/3", 0.6271], ["O", "2a", 0, 0, 0.2642], ["O", "6c", 0.1787, 0.8213, 0.5111], ["O", "6c", 0.4882, 0.5118, 0.7416]], "relaxed_in": "r²SCAN", "starting_structure": "a guess, made by putting other elements into another crystal's structure, and relaxing or resizing it with learned potentials"}, "values": {"sites": {"Sb": {"isomer_shift_mm_per_s": 7.56, "quadrupole_coupling_mm_per_s": -0.25, "Vzz_1e21_V_per_m2": 0.58, "asymmetry": 0, "Vzz_axis": "along c"}}}, "ground_state": {"method": "r²SCAN", "program": "dft", "energy_above_hull_meV_per_atom": 0, "magnetic_order": "none"}, "notes_on_the_results": {"notes": ["By Löwdin's projections, Sb's valence shell holds 1.00 s and 1.74 p electrons, of which the p orbital along the axis of Vzz holds 0.58 electrons, and the two across it 0.58 each on average. These counts move charge from anions to cations, so they compare only between sites with like neighbours, and to about 0.03 electron. In our tests an imbalance of under 0.2 electron followed the gradient poorly. In a few test crystals an s electron was worth about −19 mm/s of shift, and a p electron +1."]}, "run_times": {"this_property": ["r²SCAN single point with electric field gradients (26 atoms, 144 k-points): 53 s on 4 vCPUs (Intel Xeon).", "r²SCAN single point (26 atoms, 144 k-points): 74 s on 4 vCPUs (Intel Xeon).", "Together these used 8.5 vCPU-minutes."]}}